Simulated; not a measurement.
{"title": "Selective deposition: binding and first reactions of IMe [1,3-dimethylimidazol-2-ylidene] on amorphous HfO₂ with 6.7 OH per nm²", "notation": "A star marks what is bound to the surface. ·H marks a molecule or ligand that has taken up a hydrogen.", "series": [{"series": "Selective deposition: IMe [1,3-dimethylimidazol-2-ylidene] on each surface", "what_changes": "the surface"}, {"series": "Selective deposition: each inhibitor on amorphous HfO₂ with 6.7 OH per nm²", "what_changes": "the inhibitor"}], "method": {"slab": "The slab was cut from a glass that the learned potential PET-MAD-S 1.6 quenched from the melt, and that r²SCAN+rVV10 relaxed to zero stress. Its lower part is held, and carries three split water molecules. That potential placed the water, and annealed the slab, and r²SCAN+rVV10 then chose among several forms. For this record DFT relaxed all but the 49 held atoms of the slab's 105 (Hf₂₈H₁₄O₆₃), in a periodic cell of 11.05 by 10.82 Å at 92° (1.19 nm²) that is 35 Å high.", "dft": "Plane-wave PAW DFT, with a cutoff of 540 eV (around which the plane waves fade out), the Γ point alone, Gaussian smearing of 0.01 eV and a dipole correction. Each gas is one molecule in a box, at the same cutoff. Structures were converged on r²SCAN+rVV10's own forces, to 0.03 eV/Å unless a doubt says otherwise, by our optimiser, in which a learned potential only chooses the next point. Each energy is then a single point with a search for lower electronic states, magnetic ones included. The values in HSE06-D3(BJ), optB88-vdW, rev-vdW-DF2 and ωB97M-V are such single points on r²SCAN+rVV10's structures, and not those methods' own minima or saddles.", "search_for_poses": "Poses of the whole molecule were proposed by the learned potential PET-MAD-S 1.6.0 and another learned potential, from 240 starts and by brief heating. DFT relaxed 6 of the lowest. The bound state is the lowest that stayed whole, of those and of the reactions' own starts, and a lower one may exist.", "search_for_reactions": "The sorts of reaction were chosen by rule, from the molecule's groups and the face's sites. Each was searched with the potential PET-MAD (PET-MAD-S 1.6, learned from r²SCAN without spin), with D3(BJ) added, from many docked starts at a few sites of each kind and from the lowest poses, by climbing from half-made bonds and by driving them. A second search with a learned potential proposed further paths. DFT followed the likeliest paths of the likeliest sorts, going by their tops and by how firmly their products are held. A product is its own path's, and a lower one may lie at another site. A saddle has a negative curvature in DFT, and was followed down on both sides. No barrier was searched for between the gas, the bound state and a path's own start. A lower path, or another reaction altogether, may exist.", "warnings": "The optimiser's points go through the program's interface for dynamics, which can warn of a trajectory's energy whenever the search jumps to an unrelated structure. A real change of electronic state at a given structure shows against its single point, and is then listed as a doubt.", "states": "All of these are r²SCAN+rVV10's, unless a key names another method. An atom's number is its place in the cell, and a bonded neighbour is any atom within about 1.3 times the sum of the covalent radii, which at a saddle can be a mere contact. Energies count from the surface before the step, with any arriving gas far away. An imaginary wavenumber is from DFT's curvature along a direction that the optimiser's model gave, so its size is a lower limit. A slab's gap and edges are those of the whole thin slab at its k-points, surface states and underside included, so they aren't the material's own. Where a molecule has no bound empty level, its LUMO is a state of its box. The dipole is the whole cell's, and is positive where its positive end is on top. Lists of vibrations hold the other atoms still, and so can give a smaller imaginary one. Positions are those of the molecule and the atoms that hold it, with the vacuum along +z."}, "known_errors": ["This method's transition states missed our check against measurements: r²SCAN+rVV10 put 18 of 19, mostly of small molecules on silicon and metals, lower against the gas than experiments do, and was off by 0.38 eV on average (76% of their mean size, or 3.7 decades in a rate at 250 °C), and rev-vdW-DF2 by 0.30 eV (59%). A second check judged r²SCAN+rVV10's mean errors by pass marks that we fixed beforehand. Its measurements are mostly of small molecules, and its desorptions mostly of weakly bound ones, near 200 K. The 55 free-energy barriers to desorption from metals were 22% off, mostly too high, which passes, but is no better than guessing one value for all (rev-vdW-DF2 was 30% off, mostly too low, and misses). Without Au and Ag r²SCAN+rVV10's error is 32%, which would miss. The 31 on bare oxides and graphite were 18% off, which passes (rev-vdW-DF2 was 29% off, and misses). The 20 prefactors of desorption were 1.5 decades off, mostly too high, which only just passes, but is no better than guessing one value for all. The 16 free-energy barriers to a first reaction on metals were 26% off, mostly too low, which misses (rev-vdW-DF2 was 26% off, mostly too low, and misses). The 14 free-energy barriers to a layer's decomposition on metals were 51% off, mostly too high, which misses, and is no better than guessing one value for all (rev-vdW-DF2 was 50% off, and misses). The worst was four times too high, in a perfect layer that left its fragments no free site, and 3 more layers gave no value. The 10 chances that a precursor reacts at a collision were 4.2 decades off, too high in 8, which misses, and is no better than guessing one value for all (rev-vdW-DF2 was 4.0 decades off, too high in 8, and misses). About half of those references are our estimates from the dose that saturates a face, whereas the calculation is for its best site. The 12 chances that H₂ or CH₄ reacts at a collision with a metal were 1.6 decades off, too high in 12, which passes (rev-vdW-DF2 was 1.0 decades off, too high in 10, and passes). The 43 full layers' densities were 27% off, which misses. On metals the outcome was right for 42 of 43 molecules that react on heating, and 18 of 27 that leave whole, which misses. Another 5 of its slowest cases hadn't ended. No rate was checked for a precursor of Mo, Ru or Hf, on a native oxide, or for any precursor on a layer.", "In r²SCAN+rVV10, 39 bound states moved by 0.02 eV on average (1% of the binding), and by 0.2 eV at most. The tops of 34 fastest reactions moved by 0.11 eV (11% of the barrier): four were lower by 0.1 to 0.5 eV, and three were higher, the worst by 0.8 and 1.2 eV. Once a slower reaction's top fell by 0.5 eV, which made it the fastest. Both searches share their potentials and their rules for sites, so they can miss the same path.", "Outside the rates, energies are electronic ones, extrapolated to no smearing, with no zero-point, thermal or entropy terms and no spin–orbit coupling. They hold for this slab and coverage, and the slab's size wasn't varied for this case.", "The face is one ideal slab, without steps, defects or impurities other than any that its description names, and it carries one such molecule in each cell.", "These are calculated steps on ideal slabs, and no forecast of whether or where a film grows, even where the methods agree. A rule that we built on such steps called 22 of 50 published cases of selective deposition rightly (44%), where always saying “no selectivity” gets 25."], "doubts": ["This is one patch of 1.2 nm² of one glass, whose sites differ from each other and from other patches'."], "binding": {"value": {"quantity": "adsorption energy, which is negative where it binds. With its sign turned it's the barrier to desorption, if none lies in the way of adsorption", "eV": {"r²SCAN+rVV10": -1.7, "HSE06-D3(BJ)": -1.81, "optB88-vdW": -1.74, "rev-vdW-DF2": -1.5, "ωB97M-V": -1.78}, "agreement": "The slab's 5 methods with dispersion agree on the sign, and span 0.31 eV, or 18% of r²SCAN+rVV10's value."}, "relaxed_poses_above_the_lowest_in_r²SCAN+rVV10_eV": "0.00, 0.00, 0.01, 0.39, 0.44, 0.57. These are the relaxations' own energies, before any search for a lower magnetic state.", "held_by": "1 bond between its C and the face's Hf", "shortest_distances_Å": {"its C to the face's Hf": 2.48}, "states": {"the surface alone": {"bonded_neighbours_Å": {"Hf73": "O59 1.95, O63 2.05, O76 2.08, O77 2.09, O66 2.20, O67 2.23"}, "bader_charges_e": {"Hf73": 2.67}, "gap_eV": {"r²SCAN+rVV10": 4.29, "HSE06-D3(BJ)": 5.31}, "band_edges_from_the_vacuum_eV": {"r²SCAN+rVV10": {"highest_filled": -5.69, "lowest_empty": -1.4}, "HSE06-D3(BJ)": {"highest_filled": -6.39, "lowest_empty": -1.07}}, "dipole_e_Å": 0.45}, "the free molecule": {"bonded_neighbours_Å": {"N107": "C112 1.36, C108 1.38, C106 1.45", "C112": "N110 1.36, N107 1.36"}, "bader_charges_e": {"N107": -1.31, "C112": 0.79}, "homo_lumo_gap_eV": {"r²SCAN+rVV10": 4.89, "HSE06-D3(BJ)": 5.27}}, "the bound molecule": {"bonded_neighbours_Å": {"Hf73": "O59 2.05, O63 2.06, O76 2.08, O77 2.13, O66 2.22, O67 2.29, C112 2.48", "N107": "C112 1.36, C108 1.38, C106 1.45", "C112": "N110 1.36, N107 1.36, Hf73 2.48"}, "bader_charges_e": {"Hf73": 2.69, "N107": -1.31, "C112": 0.75, "sum over the atoms from the gas": 0.09}, "gap_eV": {"r²SCAN+rVV10": 4.28, "HSE06-D3(BJ)": 4.96}, "dipole_e_Å": 0.96}}, "vibrations": {"method": "r²SCAN+rVV10, harmonic, with imaginary wavenumbers written as negative", "moving_atoms": "C5H8N2", "zero_point_energy_less_the_reactants_eV": 0.07, "wavenumbers_per_cm": [3276, 3255, 3181, 3123, 3102, 3083, 3018, 3015, 1598, 1513, 1493, 1487, 1477, 1468, 1448, 1416, 1386, 1371, 1336, 1231, 1150, 1144, 1127, 1088, 1081, 1037, 1022, 818, 757, 719, 677, 631, 620, 454, 322, 272, 252, 232, 162, 138, 134, 119, 71, 58, 31]}, "positions_Å": "O59 6.67 10.47 13.57; O63 8.55 12.54 14.28; O66 6.27 12.72 15.17; O67 7.94 8.75 14.88; Hf73 7.65 10.98 15.29; O76 9.66 10.49 15.33; O77 6.01 10.54 16.58; C106 9.16 9.45 18.18; N107 9.03 10.88 18.38; C108 9.53 11.52 19.50; C109 9.26 12.84 19.33; N110 8.61 12.95 18.12; C111 8.16 14.22 17.58; C112 8.46 11.75 17.51; H113 10.11 9.22 17.69; H114 9.13 8.95 19.15; H115 8.32 9.07 17.60; H116 10.01 10.99 20.30; H117 9.47 13.69 19.96; H118 9.02 14.84 17.32; H119 7.55 14.04 16.71; H120 7.56 14.75 18.33"}, "reactions": [{"sort": "protonation of its carbene by the face's O–H", "equation": "O–H* + IMe → O* and (IMe·H)* (path 1 of 2)", "reacting_bonds": {"where_the_path's_search_began": "at an OH bonded to two Hf, with that group's own hydrogen", "bonds_to_form": ["H98–C112"], "bonds_to_break": ["O97–H98"]}, "outcome": "One saddle was found on the path.", "values": [{"quantity": "barrier, from the bound molecule to the highest saddle", "eV": {"r²SCAN+rVV10": 0.4, "HSE06-D3(BJ)": 0.38, "optB88-vdW": 0.32, "rev-vdW-DF2": 0.29, "ωB97M-V": 0.58}, "agreement": "The slab's 5 methods with dispersion span 0.29 eV, or 72% of r²SCAN+rVV10's value."}, {"quantity": "energy of the highest saddle, from the reactants apart", "eV": {"r²SCAN+rVV10": -1.3, "HSE06-D3(BJ)": -1.43, "optB88-vdW": -1.42, "rev-vdW-DF2": -1.21, "ωB97M-V": -1.2}, "agreement": "The slab's 5 methods with dispersion agree on the sign, and span 0.23 eV, or 18% of r²SCAN+rVV10's value."}, {"quantity": "reaction energy with all the products on the surface, from the reactants apart", "eV": {"r²SCAN+rVV10": -1.86, "HSE06-D3(BJ)": -1.9, "optB88-vdW": -2.04, "rev-vdW-DF2": -1.78, "ωB97M-V": -1.8}, "agreement": "The slab's 5 methods with dispersion agree on the sign, and span 0.26 eV, or 14% of r²SCAN+rVV10's value."}], "notes": ["In the potential, 5 of the 52 paths that were found reached the product with no saddle."], "states": [{"state": "the path's start", "is": "a minimum", "energy_eV": -1.31, "lengths_Å": {"H98–C112": 1.68, "O97–H98": 1.06}, "bonded_neighbours_Å": {"O97": "H98 1.06, Hf55 2.11, Hf79 2.15", "H98": "O97 1.06", "C112": "N107 1.36, N110 1.36"}, "bader_charges_e": {"O97": -1.36, "H98": 0.59, "C112": 0.78, "sum over the atoms from the gas": 0.12}, "gap_eV": {"r²SCAN+rVV10": 4.37, "HSE06-D3(BJ)": 5.38}, "dipole_e_Å": 0.62, "other_bonds_since_the_reactants": "Hf24–O51 formed, and O51–Hf55 parted"}, {"state": "the saddle", "is": "a saddle", "energy_eV": -1.3, "lengths_Å": {"H98–C112": 1.52, "O97–H98": 1.13}, "angles_deg": {"O97–H98–C112": 164}, "imaginary_wavenumber_per_cm": 203, "bonded_neighbours_Å": {"O97": "H98 1.13, Hf55 2.09, Hf79 2.14", "H98": "O97 1.13", "C112": "N107 1.35, N110 1.36"}, "bader_charges_e": {"O97": -1.34, "H98": 0.55, "C112": 0.8, "sum over the atoms from the gas": 0.17}, "gap_eV": {"r²SCAN+rVV10": 4.36, "HSE06-D3(BJ)": 5.3}, "dipole_e_Å": 0.69, "other_bonds_since_the_reactants": "Hf24–O51 formed, and O51–Hf55 parted"}, {"state": "the path's end", "is": "a minimum", "energy_eV": -1.86, "lengths_Å": {"H98–C112": 1.08, "O97–H98": 2.44}, "bonded_neighbours_Å": {"O97": "Hf55 2.06, Hf79 2.12, Hf74 2.44", "H98": "C112 1.08", "C112": "H98 1.08, N107 1.33, N110 1.34"}, "bader_charges_e": {"O97": -1.36, "H98": 0.18, "C112": 1.09, "sum over the atoms from the gas": 0.69}, "gap_eV": {"r²SCAN+rVV10": 3.33, "HSE06-D3(BJ)": 4.37}, "dipole_e_Å": 1.03, "other_bonds_since_the_reactants": "Hf24–O51 and Hf74–O97 formed, and O51–Hf55 parted"}], "vibrations_at_its_top": {"method": "r²SCAN+rVV10, harmonic, with imaginary wavenumbers written as negative", "moving_atoms": "C5H9N2", "zero_point_energy_less_the_reactants_eV": -0.06, "wavenumbers_per_cm": [3256, 3232, 3163, 3132, 3127, 3109, 3040, 3033, 1586, 1502, 1501, 1492, 1484, 1479, 1452, 1420, 1382, 1375, 1362, 1344, 1261, 1215, 1154, 1151, 1130, 1090, 1080, 1035, 1019, 836, 757, 748, 739, 636, 628, 570, 442, 297, 287, 234, 186, 137, 106, 77, 64, 53, 30, -149]}, "positions_Å": {"the saddle": "Hf55 4.16 4.86 16.91; Hf79 1.89 3.33 15.12; O97 2.68 3.38 17.10; H98 1.79 3.26 17.78; C106 -0.28 5.44 18.57; N107 -0.57 4.02 18.40; C108 -1.84 3.49 18.38; C109 -1.69 2.14 18.31; N110 -0.33 1.91 18.28; C111 0.27 0.58 18.24; C112 0.38 3.06 18.32; H113 -0.86 6.03 17.86; H114 -0.53 5.74 19.59; H115 0.78 5.60 18.38; H116 -2.72 4.11 18.44; H117 -2.42 1.35 18.30; H118 -0.37 -0.11 18.79; H119 0.38 0.23 17.22; H120 1.23 0.64 18.75", "the path's end": "Hf55 4.19 4.84 16.89; Hf74 4.68 1.63 15.96; Hf79 1.94 3.33 15.11; O97 3.02 3.14 16.92; H98 1.08 3.61 18.32; C106 -0.47 5.98 18.54; N107 -0.85 4.59 18.36; C108 -2.13 4.12 18.22; C109 -2.06 2.77 18.10; N110 -0.72 2.44 18.16; C111 -0.15 1.09 18.07; C112 0.00 3.56 18.31; H113 -1.05 6.59 17.85; H114 -0.68 6.28 19.57; H115 0.59 6.08 18.32; H116 -2.96 4.82 18.19; H117 -2.83 2.03 17.98; H118 -0.97 0.38 18.04; H119 0.43 0.99 17.15; H120 0.47 0.91 18.94"}}, {"sort": "protonation of its carbene by the face's O–H", "equation": "O–H* + IMe → O* and (IMe·H)* (path 2 of 2)", "reacting_bonds": {"where_the_path's_search_began": "at an OH bonded to two Hf, with that group's own hydrogen", "bonds_to_form": ["H105–C112"], "bonds_to_break": ["O77–H105"]}, "outcome": "No barrier was found along this path. DFT followed it downhill to the reacted state. It starts 0.23 eV below the reactants apart, with the gas's nearest atom 2.4 Å from one of the surface's. The product has a lower form, which a learned potential found and DFT relaxed, and the way to it wasn't calculated. The reaction energy is that form's.", "values": [{"quantity": "reaction energy with all the products on the surface, from the reactants apart", "eV": {"r²SCAN+rVV10": -1.51, "HSE06-D3(BJ)": -1.55, "optB88-vdW": -1.63, "rev-vdW-DF2": -1.41, "ωB97M-V": -1.41}, "agreement": "The slab's 5 methods with dispersion agree on the sign, and span 0.22 eV, or 15% of r²SCAN+rVV10's value."}], "states": [{"state": "the settled product", "bonded_neighbours_Å": {"O77": "Hf73 1.98, Hf74 2.05", "H105": "C112 1.07", "C112": "H105 1.07, N107 1.33, N110 1.33"}, "bader_charges_e": {"O77": -1.33, "H105": 0.12, "C112": 1.1}, "gap_eV": {"r²SCAN+rVV10": 3.35, "HSE06-D3(BJ)": 4.35}, "dipole_e_Å": 1.2}]}], "rates": {"about": "Rates are by transition-state theory, from each named method's energies on r²SCAN+rVV10's structures, with a value for each temperature. The spread is the range of the methods' logarithms. rev-vdW-DF2 and optB88-vdW are close kin, so their agreement shows little. Gases are ideal, with their translation, rigid rotation, symmetry number and spin. Calculated vibrations are r²SCAN+rVV10's harmonic ones, of the whole molecule and of the surface's light atoms that it engages. A small imaginary one counts as real, and any under 50 cm⁻¹ is raised to that. Every site is taken to cover 0.2 nm², to match the calculated one, to ignore its neighbours and to trap each molecule that strikes it while it's empty. Desorption follows from that by detailed balance. “At once” marks a constant over kT/h, about 10¹³ s⁻¹, where this theory fails and no spread is given. A reaction's rate is how fast an unreacted site is converted for good, if that were its only reaction. A product can fall back until its by-product leaves, or until a further step uses it up, which is assumed to take a second. Only the time that a site spends unreacted is counted, so a rate can exceed that step's. The rate includes the wait for a molecule, so it can't exceed the collisions, and methods that all reach that limit may still differ on the barrier. Tunnelling, other conformers and a weakly bound molecule's free gliding are left out, so the spread isn't the whole error. These are single steps on an ideal face, and not rates of growth.", "celsius": [150, 250, 350, 450], "gas_pressure_Pa": 10, "log10_collisions_with_a_site_per_second": [4.4, 4.4, 4.3, 4.3], "the_whole_molecule": {"vibrations": "calculated", "entropy_of_adsorption_J_per_mol_K_at_250_C_and_1_bar": -185, "desorption": {"log10_prefactor_per_second_at_250_C": 17.8, "arrhenius_activation_energy_eV_at_250_C": {"r²SCAN+rVV10": 1.57, "rev-vdW-DF2": 1.37, "optB88-vdW": 1.6, "HSE06-D3(BJ)": 1.68, "ωB97M-V": 1.65}, "log10_rate_constant_per_second": {"r²SCAN+rVV10": [-0.9, 2.7, 5.1, 6.8], "rev-vdW-DF2": [1.5, 4.6, 6.7, 8.2], "optB88-vdW": [-1.3, 2.4, 4.8, 6.6], "HSE06-D3(BJ)": [-2.2, 1.6, 4.2, 6.0], "ωB97M-V": [-1.9, 1.9, 4.5, 6.3], "spread": [3.7, 3.0, 2.5, 2.2]}}, "log10_share_of_sites_taken_if_it_did_not_react": {"r²SCAN+rVV10": [0.0, 0.0, -0.8, -2.5], "rev-vdW-DF2": [0.0, -0.4, -2.4, -3.9], "optB88-vdW": [0.0, 0.0, -0.6, -2.3], "HSE06-D3(BJ)": [0.0, 0.0, -0.2, -1.8], "ωB97M-V": [0.0, 0.0, -0.4, -2.0], "spread": [0.0, 0.4, 2.2, 2.1]}}, "reactions": [{"equation": "O–H* + IMe → O* and (IMe·H)* (path 1 of 2)", "note": "By r²SCAN+rVV10 at 150 °C its product mostly falls back, so its rate rests on the assumed further step, and would be higher if that is quicker.", "vibrations": "calculated", "over_its_transition_state_from_the_bound_molecule": {"log10_prefactor_per_second_at_250_C": 13.1, "arrhenius_activation_energy_eV_at_250_C": {"r²SCAN+rVV10": 0.29, "rev-vdW-DF2": 0.18, "optB88-vdW": 0.2, "HSE06-D3(BJ)": 0.27, "ωB97M-V": 0.47}, "log10_rate_constant_per_second": {"r²SCAN+rVV10": [9.7, 10.3, 10.8, 11.1], "rev-vdW-DF2": [11.0, 11.4, 11.7, 11.9], "optB88-vdW": [10.7, 11.2, 11.5, 11.7], "HSE06-D3(BJ)": [9.9, 10.5, 11.0, 11.3], "ωB97M-V": [7.6, 8.6, 9.3, 9.9], "spread": [3.4, 2.8, 2.4, 2.0]}}, "log10_reverse_rate_constant_per_second": {"r²SCAN+rVV10": [7.6, 8.5, 9.2, 9.7], "rev-vdW-DF2": [7.3, 8.4, 9.1, 9.6], "optB88-vdW": [6.8, 7.9, 8.7, 9.2], "HSE06-D3(BJ)": [8.7, 9.4, 10.0, 10.3], "ωB97M-V": [7.0, 8.1, 8.8, 9.4], "spread": [1.9, 1.5, 1.3, 1.1]}, "log10_rate_of_first_reaching_its_product_per_site_per_second": {"r²SCAN+rVV10": [4.4, 4.4, 4.3, 4.3], "rev-vdW-DF2": [4.4, 4.4, 4.3, 4.3], "optB88-vdW": [4.4, 4.4, 4.3, 4.3], "HSE06-D3(BJ)": [4.4, 4.4, 4.3, 4.3], "ωB97M-V": [4.4, 4.4, 4.3, 4.3], "spread": [0.0, 0.0, 0.0, 0.0]}, "log10_rate_per_site_per_second_if_it_were_the_only_reaction": {"r²SCAN+rVV10": [2.1, 1.8, 0.7, -1.1], "rev-vdW-DF2": [3.6, 2.6, 0.2, -1.6], "optB88-vdW": [3.8, 3.3, 2.2, 0.2], "HSE06-D3(BJ)": [1.3, 1.1, 0.7, -0.9], "ωB97M-V": [0.6, 0.5, 0.1, -1.5], "spread": [3.2, 2.8, 2.1, 1.8]}}, {"equation": "O–H* + IMe → O* and (IMe·H)* (path 2 of 2)", "note": "No barrier was found on the path to its product. By r²SCAN+rVV10 at 150 °C its product mostly falls back, so its rate rests on the assumed further step, and would be higher if that is quicker.", "vibrations": "calculated", "log10_rate_per_site_per_second_if_it_were_the_only_reaction": {"r²SCAN+rVV10": [-2.2, -1.8, -2.3, -3.7], "rev-vdW-DF2": [-1.0, -1.2, -3.0, -4.4], "optB88-vdW": [-1.2, -0.9, -1.3, -2.9], "HSE06-D3(BJ)": [-3.1, -2.4, -2.3, -3.5], "ωB97M-V": [-4.4, -3.5, -3.3, -4.5], "spread": [3.4, 2.6, 2.0, 1.6]}}]}, "run_times": ["placing of the adsorbate's starts, by geometry alone: 4 s on 4 vCPUs (AMD EPYC).", "relaxations with a learned potential, and not DFT, 2 runs (120 atoms): 1 to 41 s each on one shared H100.", "anneals by molecular dynamics, and relaxations with a learned potential, and not DFT, 3 runs (120 atoms): 27 to 62 s each on one shared H100.", "search for poses with the learned potential PET-MAD-S 1.6.0 and D3 (120 atoms): 2,246 s on 16 vCPUs (AMD EPYC).", "r²SCAN+rVV10 relaxation, with the learned potential PET-MAD choosing the steps, 12 runs (105 to 120 atoms): 51 to 153 s each on 16 vCPUs (AMD EPYC, Intel Xeon).", "r²SCAN+rVV10 single point, with a search for lower electronic states, 12 runs (105 to 120 atoms): 91 to 361 s each on 16 vCPUs (AMD EPYC, Intel Xeon).", "r²SCAN+rVV10 relaxation of a molecule in the DFT code, with the learned potential PET-MAD choosing the steps (15 atoms): 32 s on 8 vCPUs (AMD EPYC).", "r²SCAN+rVV10 single point of a molecule in the DFT code, with a search for lower electronic states (15 atoms): 37 s on 8 vCPUs (AMD EPYC).", "search for the step's paths with the learned potential PET-MAD and D3(BJ) (120 atoms): 2,913 s on 16 vCPUs (AMD EPYC).", "first guesses at the step's saddles with the learned potential PET-MAD and D3(BJ) (120 atoms): 656 s on 16 vCPUs (AMD EPYC).", "searches for saddles and their ends with a learned potential, and not DFT, 3 runs (120 atoms): 13 to 80 s each on one shared H100.", "turning groups about their bonds, with no energies: 2 s on 4 vCPUs (AMD EPYC).", "checks of the proposed structures with the learned potential PET-MAD and D3(BJ) (120 atoms): 295 s on 8 vCPUs (AMD EPYC).", "r²SCAN+rVV10 search for saddles and their ends in the DFT code, with the learned potential PET-MAD choosing the steps, 2 runs (120 atoms): 587 to 1,005 s each on 16 vCPUs (AMD EPYC).", "rev-vdW-DF2 single point, with a search for lower electronic states, 4 runs (105 to 120 atoms): 53 to 104 s each on 16 vCPUs (AMD EPYC).", "optB88-vdW single point, with a search for lower electronic states, 4 runs (105 to 120 atoms): 46 to 132 s each on 16 vCPUs (AMD EPYC).", "HSE06-D3(BJ) single point, with a search for lower electronic states, 4 runs (105 to 120 atoms): 20 to 26 s each on one H200.", "ωB97M-V single point, with a search for lower electronic states, 4 runs (105 to 120 atoms): 47 to 56 s each on one H200.", "rev-vdW-DF2 single point of a molecule in the DFT code, with a search for lower electronic states (15 atoms): 41 s on 8 vCPUs (AMD EPYC).", "optB88-vdW single point of a molecule in the DFT code, with a search for lower electronic states (15 atoms): 36 s on 8 vCPUs (AMD EPYC).", "HSE06-D3(BJ) single point of a molecule in the DFT code, with a search for lower electronic states (15 atoms): 58 s on 8 vCPUs (AMD EPYC).", "ωB97M-V single point of a molecule in the DFT code, with a search for lower electronic states (15 atoms): 120 s on 8 vCPUs (AMD EPYC).", "rev-vdW-DF2 single points on 3 structures in the DFT code, with a search for lower electronic states (120 atoms): 282 s on 16 vCPUs (AMD EPYC).", "optB88-vdW single points on 3 structures in the DFT code, with a search for lower electronic states (120 atoms): 324 s on 16 vCPUs (AMD EPYC).", "HSE06-D3(BJ) single points on 3 structures in the DFT code, with a search for lower electronic states (120 atoms): 65 s on one H200.", "ωB97M-V single points on 3 structures in the DFT code, with a search for lower electronic states (120 atoms): 132 s on one H200.", "r²SCAN+rVV10 force constants by finite differences in the DFT code, 11 runs (105 to 120 atoms): 108 to 1,587 s each on 16 vCPUs (AMD EPYC, Intel Xeon).", "r²SCAN+rVV10 force constants by finite differences in the DFT code (15 atoms): 515 s on 8 vCPUs (Intel Xeon)."]}